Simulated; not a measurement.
{"formula": "K2BaS12O12", "space_group": "P2/c", "property": "effective masses", "method": {"name": "r²SCAN without spin–orbit coupling or phonons, as the bare bands' conductivity masses, averaged over each edge's carriers at 300 K", "program": "The DFT code and BoltzTraP2 26.3.1"}, "notes": ["A carrier's mass is the harmonic mean over directions.", "The distance to the next band is the least at one k-point, among the states within 0.1 eV of the edge.", "A density-of-states mass gives the effective density of states at 300 K, and can lie under the conductivity mass where a band isn't parabolic.", "Values are capped at 50 mₑ. A heavier mass is only rough, and the interpolation's noise can make it far too light.", "Coordinates of k are in the reciprocal axes of the conventional cell.", "The remaining notes are on the crystal's structure and ground state.", "The gap in r²SCAN is typically 20 to 30% too narrow, by our tests."], "caution": "Some of these results are doubtful; see the notes after them.", "values": {"electron_mass_mₑ": 12, "electron_masses_by_direction_mₑ": {"along c": 4.0, "along b": "over 50", "normal to the bc plane": "over 50"}, "electron_density_of_states_mass_mₑ": 9.1, "effective_density_of_conduction_states_at_300_K_per_cm3": 6.9e+20, "conduction_bottom_at": "zone-boundary point k = (0, 0.5, 0)", "distance_to_the_next_conduction_band_eV": 0.02, "hole_mass_mₑ": 10, "hole_masses_by_direction_mₑ": {"at 6° from c": 5.5, "at 6° from the normal to the bc plane": 10, "along b": "over 50"}, "hole_density_of_states_mass_mₑ": 10, "effective_density_of_valence_states_at_300_K_per_cm3": 8.1e+20, "valence_top_at": "near k = (0.33, 0, −0.5)", "distance_to_the_next_valence_band_eV": 0.0}, "structure": {"cell": {"a": 11.689, "b": 10.979, "c": 9.188, "beta": 111.74}, "sites": [["K", "2a", 0, 0, 0], ["K", "2f", 0.5, 0.445, 0.25], ["Ba", "2f", 0.5, 0.0146, 0.25], ["S", "4g", 0.1021, 0.3458, 0.9554], ["S", "4g", 0.154, 0.4171, 0.1792], ["S", "4g", 0.1701, 0.2849, 0.3411], ["S", "4g", 0.2481, 0.1047, 0.9264], ["S", "4g", 0.2532, 0.2987, 0.9074], ["S", "4g", 0.3665, 0.273, 0.4597], ["O", "4g", 0.1392, 0.0635, 0.7985], ["O", "4g", 0.2449, 0.0767, 0.08], ["O", "4g", 0.3662, 0.0713, 0.9159], ["O", "4g", 0.3737, 0.188, 0.5841], ["O", "4g", 0.407, 0.3965, 0.5103], ["O", "4g", 0.4176, 0.2283, 0.3468]], "relaxed_in": "r²SCAN", "starting_structure": "a measured one from the Crystallography Open Database"}, "ground_state": {"method": "r²SCAN", "program": "dft", "energy_above_hull_meV_per_atom": 47, "magnetic_order": "none"}, "notes_on_the_results": {"notes": ["Electrons, whose edge lies at the zone-boundary point k = (0, 0.5, 0): 4.02 mₑ along c, 190 along b and 270 normal to the bc plane, with a harmonic mean of 11.6. Their density-of-states mass, with all bands and valleys, is 9.07 mₑ. At the edge's own wavevector, the next band lies 0.30 eV higher. Among the states within 0.1 eV of the edge, that vertical distance falls to about 0.02 eV.", "Holes, whose edge lies at a point near k = (0.33, 0, −0.5): 5.45 mₑ at 6° from c, 10.4 at 6° from the normal to the bc plane and 120 along b, with a harmonic mean of 10.4. Their density-of-states mass, with all bands and valleys, is 10.2 mₑ. At the edge's own wavevector, the next band lies 0.03 eV lower. Among the states within 0.1 eV of the edge, that vertical distance falls to zero."], "on_the_method": {"known_error": "We have no test on bands as narrow as its electrons' and holes', whose masses depend strongly on the functional, and whose real carriers often hop as small polarons."}}, "run_times": {"this_property": ["r²SCAN single point with band energies, 7 runs (54 atoms, 12 k-points): from 10 s (bands at 1 k-point) to 2.5 min (bands at 320 k-points) on 16 vCPUs (AMD EPYC), summing to 7.9 min.", "BoltzTraP2, band interpolation and Boltzmann transport (54 atoms, 8 bands, 233 irreducible k-points): 6 s on 4 vCPUs (AMD EPYC).", "Together these used 2.1 vCPU-hours."]}}